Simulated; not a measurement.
{"formula": "La2Ru2Si", "space_group": "C2/c", "property": "Bader charges", "method": {"name": "r²SCAN, with Bader's analysis of the density", "program": "our DFT code", "known_error": "In our tests on over 100 crystals, our DFT code's and VASP's mean charges of an element differed by 0.01 e in the median, and by about 0.3 e at most, in perchlorates, where our DFT code's match a calculation with all the electrons."}, "notes": ["A Bader charge is not an oxidation state: in a salt it's usually smaller, and in an alloy it also counts how the atoms share the space.", "Our own script averages the atoms' charges, and gives any maximum of the density on a bond between two like atoms of a non-metal or metalloid to those atoms.", "Electrons between the atoms, as in an electride, count as an atom's unless the density has a maximum there."], "structure": {"cell": {"a": 10.092, "b": 5.995, "c": 7.612, "beta": 110.16}, "sites": [["La", "8f", 0.1508, 0.1446, 0.1556], ["Ru", "8f", 0.1256, 0.3522, 0.5295], ["Si", "4e", 0, 0.5753, 0.25]], "relaxed_in": "r²SCAN", "starting_structure": "a calculated one from the Alexandria database"}, "values": {"mean_charges_e": {"La": 1.22, "Ru": -1.18, "Si": -0.08}, "mean_basin_volumes_Å3": {"La": 22.4, "Ru": 22.6, "Si": 18.1}}, "ground_state": {"method": "r²SCAN", "program": "our DFT code", "energy_above_hull_meV_per_atom": 82, "magnetic_order": "none"}, "run_times": {"this_property": ["Our DFT code, r²SCAN single point with Bader charges (10 atoms, 400 k-points): 15 s on 16 vCPUs (AMD EPYC)."]}}